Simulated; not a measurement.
{"formula": "In5S5Cl", "space_group": "P2_1/m", "property": "band gap under pressure", "method": {"name": "r²SCAN, from cells of slightly less and more volume with the shape and atoms relaxed, at 0 K", "program": "dft", "known_error": "In our tests of r²SCAN on nine mostly stiff crystals without moments, the gap's dE/d ln V was on average 1.0 eV from the measured one and its dE/dP 7 meV per GPa, though a soft crystal's error per GPa can be many times that."}, "notes": ["The remaining notes are on the crystal's structure and ground state.", "The gap in r²SCAN is typically 20 to 30% too narrow, by our tests."], "caution": "Some of these results are doubtful; see the notes after them.", "values": {"gap_slope_with_pressure_meV_per_GPa": null, "gap_slope_with_log_volume_eV": null, "least_direct_gap_slope_with_log_volume_eV": null, "hydrostatic_bulk_modulus_GPa": 36.2}, "structure": {"cell": {"a": 8.979, "b": 3.932, "c": 15.253, "beta": 93.8}, "sites": [["In", "2e", 0.0429, 0.25, 0.1445], ["In", "2e", 0.1365, 0.25, 0.5635], ["In", "2e", 0.3665, 0.25, 0.3428], ["In", "2e", 0.6569, 0.25, 0.9457], ["In", "2e", 0.7622, 0.25, 0.2089], ["S", "2e", 0.0344, 0.25, 0.4005], ["S", "2e", 0.1665, 0.25, 1.0008], ["S", "2e", 0.3175, 0.25, 0.6998], ["S", "2e", 0.5348, 0.25, 0.0991], ["S", "2e", 0.791, 0.25, 0.7977], ["Cl", "2e", 0.673, 0.25, 0.4925]], "relaxed_in": "r²SCAN", "starting_structure": "a measured one from the Crystallography Open Database"}, "ground_state": {"method": "r²SCAN", "program": "dft", "energy_above_hull_meV_per_atom": 7, "band_gap_eV": 1.53, "magnetic_order": "none"}, "notes_on_the_results": {"notes": ["With 2% less and more volume (steps of 0.02 in ln V), and the shape and atoms relaxed, the pressure changes by +0.77 and −0.68 GPa, which is a bulk modulus of 36.2 GPa. Each 1% of volume changes a by 0.26%, b by 0.16% and c by 0.58%, and the angles too.", "The r²SCAN gap changes by −71 meV when squeezed and by +53 meV when stretched. Those make no single slope. The squeezed side alone gives a dE/d ln V of 3.55 eV and the stretched side 2.66, and neither counts as a result.", "The least direct gap changes by −106 meV when squeezed and by +83 meV when stretched. Those make no single slope. The squeezed side alone gives a dE/d ln V of 5.29 eV and the stretched side 4.15, and neither counts as a result."]}, "run_times": {"this_property": ["r²SCAN relaxation in a fixed cell, 7 runs (22 atoms, 80 k-points): from 14 s (1 step) to 55 s (6 steps) on 16 vCPUs (AMD EPYC), summing to 4.8 min.", "r²SCAN single point with band energies, 3 runs (22 atoms): from 14 s (20 k-points, bands at 50 k-points) to 23 s (16 k-points, bands at 49 k-points) on 16 vCPUs (AMD EPYC), summing to 54 s.", "Together these used 92 vCPU-minutes."]}}